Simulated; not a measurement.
{"material": "amorphous SiO₂/largely crystalline HfO₂ with an oxide layer of V", "family": "dipole layers between amorphous silica and largely crystalline hafnia", "design": {"dopant": "V", "codopant": null, "share": 50}, "added_cations_1e14_per_cm2": {"V": 7.26}, "method": "Learned potentials made this structure. NEP89 quenched the two films, and PET-MAD relaxed them, and then, with every mass set to 25 u, melted the middle of the stack at 5000 K, held it at 3200 K for 4.5 ps, cooled it to 1400 K in 9 ps and then to 100 K, and relaxed it. r²SCAN at 500 eV (PAW, Γ point, dipole correction) then relaxed it for up to 12 steps, towards 0.12 eV/Å. Atoms tagged 0 stayed where the potentials put them, and those tagged 2 moved as one body. The undoped stacks' and crystalline oxides' values were calculated beforehand in the DFT code, with the same PAW files. A threshold shift is the vacuum step of a blank, which is the same stack with a layer of HfO₂, less this stack's.", "check_against_measurements": "This method missed its check: for six elements, differences between mean shifts were 0.32 V off, where 0.25 was allowed and predicting no change gives 0.44. That supports a large change's direction, and not its size. The other quantities are unchecked. No measured shift was compared for V.", "limits": "There is no silicon channel, gate metal or fixed charge, and the layer was put at the interface by hand. The potentials have no explicit long-range electrostatics. PET-MAD's energies favour large dipoles more than r²SCAN's do, so it probably exaggerates differences between layers. The slab's free faces can set its gap. The melt's height is fixed by an assumed volume for each oxide, which the added thickness mostly repeats.", "note": "This is one small glass. Its step scatters from glass to glass by 0.6 to 1.2 V, depending on the layer, so only the mean of many is a prediction. A state's shares are as the DFT code divides it among the atoms, and another division would give other shares.", "zero_of_the_shifts": "The blank only adds HfO₂ to HfO₂, which should shift nothing, yet its vacuum step lies 0.26 ± 0.05 V from that of the stack with no layer, for an unknown cause. So the zero of these shifts is unsure by about that much, and those from the blank were mostly more negative than the measured ones.", "threshold_shift_of_all_cells_V": {"mean": -0.254, "standard_error": 0.067, "cells": 125, "mean_from_the_stack_with_no_layer": 0.003}, "r2SCAN": {"vacuum_step_hafnia_less_silica_eV": -0.65, "slab_gap_eV": 1.534, "highest_filled_state_shares": {"O": 0.94, "Si": 0.0, "Hf": 0.06, "V": 0.0}, "lowest_empty_state_shares": {"O": 0.24, "Si": 0.0, "Hf": 0.02, "V": 0.75}, "threshold_shift_V": -0.301, "largest_force_left_eV_per_angstrom": 0.1, "dopants": {"V": {"effective_coordination_number": 3.85, "oxygen_bond_angstrom": 1.721, "share_of_its_oxygens_on_Si": 0.21, "share_of_its_oxygens_on_Hf": 0.48}}, "Si_O_Si_bridges": 45, "oxygens_on_one_Si": 6, "O_O_bonds": 0}, "structure_from_the_learned_potentials": {"cell_angstrom": [10.5, 10.5, 30.0], "elements": "O O O O Si O O Si O O O Si O O Si O O Si O O O O O O O O O O Si O Si O Si O O Si O Si O O O O Si O Si O O Si O O Si Si Si O O Si O O O O O Si Si O Si Si O Si Si Si O O O O O O O O O O Hf Hf Hf Hf Hf O Hf O O Hf Hf O O O O O O O O Hf O O O Hf Hf O Hf O O Hf Hf O Hf O O Hf O O O O O O Hf O O Hf Hf Hf O O Hf Hf Hf O Hf O O O O O O O O O O O O O V O V V O O V O O O O O V O V O O O O O O V V O", "tags": "0100001010110000100011001011011001110111011010101010100011111110001101102121212122212111221212222211221212211112222121111221121121112222111112211111111111111111111111111111", "positions_angstrom": [[1.927, 1.31, 7.707], [6.843, 0.648, 10.778], [3.949, 4.829, 5.936], [0.362, 1.265, 5.586], [1.901, 1.433, 6.074], [4.692, 8.739, 5.452], [6.33, 8.48, 11.424], [2.369, 4.428, 6.066], [5.321, 5.292, 17.071], [0.579, 6.617, 7.51], [0.194, 6.27, 11.92], [5.969, 7.245, 10.406], [9.398, 4.539, 7.287], [5.057, 4.369, 8.137], [8.849, 8.543, 6.132], [2.846, 0.21, 5.56], [0.593, 8.802, 11.854], [0.757, 1.27, 8.824], [10.086, 7.746, 5.41], [2.122, 8.178, 5.931], [2.447, 0.038, 11.979], [8.182, 9.936, 12.603], [7.41, 8.107, 5.499], [7.438, 3.297, 8.512], [5.075, 2.152, 9.429], [5.612, 6.641, 6.746], [4.97, 7.768, 9.273], [2.737, 4.569, 10.677], [5.364, 5.053, 6.706], [0.4, 3.725, 11.837], [3.26, 1.201, 12.747], [6.166, 9.104, 7.57], [8.04, 3.655, 7.035], [2.577, 2.578, 12.284], [10.395, 4.955, 9.602], [8.697, 7.934, 9.277], [9.86, 1.13, 8.019], [0.914, 10.335, 11.537], [4.735, 1.253, 12.053], [1.261, 2.497, 9.798], [2.357, 2.89, 5.512], [10.167, 7.535, 9.786], [7.403, 9.696, 11.23], [6.804, 4.389, 6.225], [1.782, 3.309, 11.103], [1.598, 4.3, 7.522], [2.286, 7.134, 10.553], [5.981, 8.136, 6.262], [8.273, 2.133, 12.481], [1.528, 5.65, 5.311], [5.296, 1.017, 10.563], [9.491, 1.085, 6.432], [5.967, 3.48, 9.197], [8.904, 10.156, 5.98], [3.611, 9.394, 7.758], [0.962, 7.053, 5.993], [5.754, 6.601, 13.548], [7.451, 6.892, 9.714], [8.362, 9.331, 9.996], [0.729, 0.059, 9.928], [4.932, 6.112, 10.978], [8.96, 0.759, 13.123], [3.296, 6.006, 11.203], [8.875, 8.168, 7.706], [4.966, 9.235, 8.649], [0.256, 5.11, 8.025], [3.129, 6.159, 12.82], [10.098, 4.956, 11.217], [3.306, 9.262, 6.158], [0.74, 7.471, 10.994], [4.688, 10.225, 9.854], [8.444, 2.309, 6.212], [2.596, 6.714, 24.627], [2.642, 0.378, 20.798], [2.591, 1.465, 24.63], [0.972, 1.74, 16.052], [6.093, 9.154, 24.685], [9.518, 2.798, 20.576], [4.34, 1.504, 22.675], [6.191, 8.141, 20.382], [9.594, 5.343, 23.155], [4.344, 2.758, 24.259], [0.845, 8.007, 24.257], [8.249, 6.83, 17.039], [7.842, 8.007, 24.257], [0.638, 0.591, 18.986], [0.785, 7.097, 20.638], [9.684, 0.307, 21.062], [7.843, 1.507, 22.674], [0.844, 2.756, 24.258], [0.747, 1.878, 20.617], [2.594, 9.155, 24.689], [9.589, 10.299, 17.238], [0.845, 4.228, 22.869], [0.84, 1.506, 22.673], [2.594, 3.906, 24.687], [9.592, 6.711, 24.627], [7.841, 6.757, 22.672], [1.212, 9.761, 14.939], [2.612, 9.623, 19.123], [6.092, 6.714, 24.627], [9.594, 3.902, 24.68], [2.646, 8.191, 20.742], [2.596, 0.093, 23.16], [9.597, 9.614, 19.357], [6.093, 1.465, 24.63], [6.093, 5.343, 23.156], [3.285, 0.996, 14.344], [9.601, 5.728, 21.042], [7.972, 6.842, 20.468], [4.408, 1.667, 20.471], [7.843, 9.48, 22.869], [6.094, 0.094, 23.16], [9.594, 9.151, 24.68], [6.094, 3.905, 24.684], [7.888, 1.645, 20.628], [4.341, 6.755, 22.67], [6.073, 7.729, 17.346], [6.318, 3.769, 10.795], [4.179, 5.858, 19.022], [6.051, 5.583, 20.909], [4.343, 4.228, 22.87], [4.343, 8.005, 24.257], [8.27, 8.127, 18.668], [7.617, 5.648, 18.724], [7.844, 2.758, 24.258], [6.144, 9.468, 18.759], [5.908, 4.553, 19.111], [4.344, 9.478, 22.87], [6.434, 2.896, 20.094], [2.563, 4.304, 19.395], [4.346, 7.14, 20.598], [9.595, 0.093, 23.158], [0.847, 9.479, 22.871], [2.594, 5.343, 23.157], [7.843, 4.23, 22.868], [6.035, 0.543, 21.14], [2.519, 2.917, 20.856], [7.546, 5.449, 15.763], [9.522, 8.191, 20.84], [4.572, 0.276, 19.02], [9.594, 1.461, 24.63], [0.842, 6.754, 22.673], [2.621, 5.614, 21.041], [4.182, 7.173, 15.599], [10.442, 0.756, 12.465], [8.364, 8.425, 15.731], [4.541, 4.584, 14.736], [6.198, 4.4, 15.565], [10.178, 6.442, 16.765], [1.301, 6.159, 17.384], [4.532, 6.936, 17.287], [7.776, 0.157, 19.283], [2.125, 4.77, 17.08], [4.342, 6.176, 14.115], [1.103, 2.972, 18.712], [6.747, 3.954, 13.633], [4.249, 3.248, 19.035], [4.231, 8.336, 18.729], [6.42, 3.064, 16.38], [8.364, 10.083, 16.078], [6.895, 10.271, 16.876], [7.413, 3.605, 12.188], [2.636, 10.311, 17.127], [0.833, 8.549, 19.085], [2.513, 7.338, 17.306], [1.022, 5.802, 19.086], [8.764, 0.718, 14.718], [9.266, 2.46, 17.541], [0.223, 1.849, 17.626], [2.099, 0.386, 15.608], [8.56, 4.823, 11.712]]}, "structure_after_r2SCAN": {"cell_angstrom": [10.5, 10.5, 30.0], "elements": "O O O O Si O O Si O O O Si O O Si O O Si O O O O O O O O O O Si O Si O Si O O Si O Si O O O O Si O Si O O Si O O Si Si Si O O Si O O O O O Si Si O Si Si O Si Si Si O O O O O O O O O O Hf Hf Hf Hf Hf O Hf O O Hf Hf O O O O O O O O Hf O O O Hf Hf O Hf O O Hf Hf O Hf O O Hf O O O O O O Hf O O Hf Hf Hf O O Hf Hf Hf O Hf O O O O O O O O O O O O O V O V V O O V O O O O O V O V O O O O O O V V O", "tags": "0100001010110000100011001011011001110111011010101010100011111110001101102121212122212111221212222211221212211112222121111221121121112222111112211111111111111111111111111111", "positions_angstrom": [[1.927, 1.31, 7.707], [6.923, 0.658, 10.628], [3.949, 4.829, 5.936], [0.362, 1.265, 5.586], [1.901, 1.433, 6.074], [4.692, 8.739, 5.452], [6.404, 8.547, 11.392], [2.369, 4.428, 6.066], [5.629, 5.666, 17.017], [0.579, 6.617, 7.51], [0.27, 6.313, 11.915], [6.035, 7.284, 10.408], [9.398, 4.539, 7.287], [5.057, 4.369, 8.137], [8.849, 8.543, 6.132], [2.846, 0.21, 5.56], [0.664, 8.841, 11.854], [0.757, 1.27, 8.824], [10.086, 7.746, 5.41], [2.122, 8.178, 5.931], [2.536, 0.065, 11.959], [8.214, 10.096, 12.588], [7.41, 8.107, 5.499], [7.438, 3.297, 8.512], [5.105, 2.164, 9.395], [5.612, 6.641, 6.746], [5.009, 7.778, 9.283], [2.773, 4.626, 10.64], [5.364, 5.053, 6.706], [0.476, 3.778, 11.842], [3.382, 1.248, 12.66], [6.166, 9.104, 7.57], [8.04, 3.655, 7.035], [2.683, 2.602, 12.169], [10.438, 4.974, 9.602], [8.774, 7.947, 9.288], [9.86, 1.13, 8.019], [1.006, 10.363, 11.504], [4.862, 1.266, 12.0], [1.236, 2.521, 9.782], [2.357, 2.89, 5.512], [10.258, 7.552, 9.769], [7.487, 9.752, 11.204], [6.804, 4.389, 6.225], [1.828, 3.35, 11.051], [1.598, 4.3, 7.522], [2.372, 7.185, 10.58], [5.981, 8.136, 6.262], [8.345, 2.251, 12.293], [1.528, 5.65, 5.311], [5.371, 1.021, 10.498], [9.491, 1.085, 6.432], [5.975, 3.504, 9.194], [8.904, 10.156, 5.98], [3.611, 9.394, 7.758], [0.962, 7.053, 5.993], [5.902, 6.692, 13.425], [7.513, 6.926, 9.717], [8.502, 9.338, 10.036], [0.822, 0.044, 9.892], [5.002, 6.141, 10.967], [9.049, 0.924, 12.999], [3.37, 6.035, 11.215], [8.875, 8.168, 7.706], [4.966, 9.235, 8.649], [0.256, 5.11, 8.025], [3.243, 6.162, 12.837], [10.172, 5.003, 11.216], [3.306, 9.262, 6.158], [0.82, 7.511, 10.992], [4.698, 10.24, 9.839], [8.444, 2.309, 6.212], [2.916, 7.275, 24.515], [2.945, 0.921, 20.698], [2.912, 2.025, 24.518], [1.267, 2.125, 15.917], [6.414, 9.715, 24.574], [9.839, 3.309, 20.424], [4.661, 2.065, 22.564], [6.506, 8.644, 20.253], [9.915, 5.904, 23.044], [4.664, 3.318, 24.148], [1.165, 8.567, 24.146], [8.548, 7.24, 16.92], [8.163, 8.568, 24.145], [0.944, 1.077, 18.858], [1.088, 7.602, 20.52], [10.003, 0.826, 20.935], [8.163, 2.068, 22.563], [1.164, 3.317, 24.146], [1.052, 2.391, 20.501], [2.915, 9.715, 24.577], [9.85, 10.729, 17.117], [1.166, 4.789, 22.758], [1.16, 2.066, 22.562], [2.915, 4.466, 24.575], [9.913, 7.272, 24.516], [8.161, 7.317, 22.561], [1.339, 10.051, 14.948], [2.91, 10.121, 19.056], [6.412, 7.274, 24.516], [9.914, 4.463, 24.569], [2.97, 8.726, 20.641], [2.917, 0.654, 23.049], [9.892, 10.104, 19.228], [6.414, 2.025, 24.518], [6.414, 5.904, 23.045], [3.482, 1.132, 14.254], [9.931, 6.252, 20.915], [8.286, 7.347, 20.347], [4.73, 2.173, 20.37], [8.164, 10.04, 22.758], [6.414, 0.654, 23.048], [9.915, 9.712, 24.569], [6.415, 4.466, 24.572], [8.215, 2.136, 20.511], [4.662, 7.315, 22.559], [6.334, 8.137, 17.231], [6.307, 3.841, 10.781], [4.492, 6.364, 18.899], [6.351, 6.099, 20.798], [4.664, 4.788, 22.758], [4.664, 8.566, 24.146], [8.583, 8.58, 18.53], [7.946, 6.116, 18.624], [8.165, 3.318, 24.146], [6.433, 9.957, 18.637], [6.242, 5.039, 19.02], [4.664, 10.038, 22.759], [6.774, 3.392, 19.98], [2.882, 4.81, 19.308], [4.659, 7.654, 20.488], [9.916, 0.653, 23.046], [1.168, 10.04, 22.759], [2.915, 5.903, 23.045], [8.164, 4.79, 22.757], [6.353, 1.068, 21.026], [2.796, 3.468, 20.766], [7.817, 5.847, 15.64], [9.817, 8.706, 20.718], [4.866, 0.767, 18.928], [9.914, 2.021, 24.518], [1.163, 7.314, 22.561], [2.951, 6.161, 20.922], [4.444, 7.41, 15.497], [10.525, 0.842, 12.348], [8.625, 8.828, 15.614], [4.79, 4.769, 14.795], [6.49, 4.754, 15.604], [10.471, 6.883, 16.644], [1.606, 6.652, 17.254], [4.787, 7.381, 17.21], [8.069, 0.625, 19.175], [2.429, 5.283, 16.903], [4.518, 6.297, 14.083], [1.477, 3.454, 18.554], [6.924, 4.099, 13.613], [4.567, 3.755, 18.973], [4.528, 8.827, 18.605], [6.842, 3.462, 16.455], [8.616, 10.475, 15.988], [7.137, 10.691, 16.767], [7.465, 3.723, 12.131], [2.914, 10.689, 17.033], [1.14, 9.035, 18.98], [2.83, 7.836, 17.216], [1.351, 6.296, 18.96], [8.944, 1.059, 14.59], [9.618, 2.928, 17.452], [0.579, 2.331, 17.511], [2.287, 0.68, 15.535], [8.612, 4.918, 11.629]]}, "run_times": ["melt and quench of 2 cells with the learned potential PET-MAD, 64 runs (172 atoms): 2,081 to 5,936 s each on 4 vCPUs (AMD EPYC, Intel Xeon).", "r²SCAN relaxation, 128 runs (172 atoms): 104 to 733 s each on 16 vCPUs (AMD EPYC, Intel Xeon).", "HSE06 single point, 4 runs (172 atoms): 557 to 805 s each on 16 vCPUs (AMD EPYC)."]}